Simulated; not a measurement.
{"material": "amorphous Al₀.₈Sc₀.₂O₁.₅ on InP", "family": "amorphous insulators on silicon, germanium and other cubic channels", "design": {"channel": "InP", "host": "Al", "guest": "Sc", "share": 0.2, "nitrogen": 0}, "what": "one periodic stack of amorphous Al₀.₈Sc₀.₂O₁.₅ and InP(001), with two interfaces", "formula": "Al53In48Sc13O111P40", "method": "A stack is periodic, with two abrupt interfaces on InP(001), and has no native oxide, interlayer, hydrogen or fixed charge. Both of the channel's faces end in In. The insulator has just enough extra anions to take the electrons of the faces' cut bonds. The insulator was melted and quenched between the faces by the learned potential PET-MAD, with every mass set to 25 u, under restraints that keep the channel whole, its back bonds free of anions, the anions apart and the film unpolarised. Then r²SCAN relaxed it for up to about eight steps at one k-point, with the channel's inner planes held, and lined up the two sides by the potentials at their atoms. The insulator's edges are medians over 6 cells of the glass alone, which PET-MAD quenched and r²SCAN relaxed. They are from PBE0 with 1/ε∞ of exact exchange, in one snapshot of PET-MAD's zero-point and 300 K vibrations. The channel's edges are HSE06's at r²SCAN's lattice, with the valence edge raised as spin–orbit coupling raises r²SCAN's. The code is our DFT code, but for the channel's lattice and spin–orbit shift and the glass's ε∞, which are VASP's.", "check_against_measurements": {"summary": "This method failed its check, against internal photoemission from one group on 12 channels and photoemission from seven groups on silicon. Between channels, a change in the insulator's conduction edge over the channel's valence edge was 0.68 eV off (root mean square), where 0.5 was allowed and predicting no change gives 0.70. A change of insulator was 0.69 eV off for electrons, against 0.64, and 0.87 for holes, against 0.92. Without silica, both were about twice as far off as predicting no change. Against internal photoemission, the conduction edges of insulators other than silica lay 0.5 eV too low on silicon, on average, and 0.5 eV too high on germanium. Barriers for holes were 0.7 eV too high on average, and Al₂O₃'s and HfO₂'s on silicon 0.9 to 2.3 eV too high. Nine of the alloy channels weren't compared, SiGe among them. The channel's gap, which the barrier for electrons subtracts, is unchecked, as are the density, the permittivity and the bonds.", "properties": {}}, "caveats": ["The potential feels no long-range field, and it sets where the ions near the interface end up, and so the interface's dipole. Melting eight pairs again in r²SCAN moved their mean barriers by up to 0.7 eV, and the standard errors leave that out.", "A stack has a gap if r²SCAN gives it over 0.3 eV at its one k-point. The others are averaged in, and the mean is unsound if they are the majority.", "By our own rule, a cell is partly crystallised if its cations' strongest Bragg peak is over half a perfect crystal's. Glassy ones have 0.15 to 0.4 of it, and some lie between.", "The hybrid's gaps of these glasses can miss those of real films by about 2 eV either way. Silica's is 9.9 eV against a measured 8.9 (Afanas'ev and Stesmans, 2000)."], "against_photoemission": "This very pair wasn't compared. In the check's Al₂O₃ on InP, the insulator's conduction edge over the channel's valence edge is within 0.1 eV of one group's measured value, and the barrier for holes is 1.08 eV above what follows from that group's gap of the insulator. This design may miss by another amount.", "this_stack": {"electron_barrier_ev": 2.378, "hole_barrier_ev": 3.276, "r2scan_gap_at_one_k_point_ev": 1.771}, "mean_of_all_stacks": {"electron_barrier_ev": 2.96, "hole_barrier_ev": 2.693, "percent_with_a_gap": 100.0}, "partly_crystallised": false, "strongest_bragg_peak_of_the_cations": 0.169, "mean_atom_of_the_channel_faces": {"bonds_to_insulator_anions": 2.312, "bonds_to_insulator_cations": 0.25, "bonds_along_the_face": 0.0, "share_with_under_four_bonds": 0.0}, "largest_force_left_ev_angstrom": 0.065, "quench_ps": 14.1, "structure_from_learned_potential": {"lattice_angstrom": [[11.81, 0.0, 0.0], [0.0, 11.81, 0.0], [0.0, 0.0, 31.953]], "sites_fractional": [["In", 0.0073, 0.0085, 0.4612], ["In", 0.2431, 0.2437, 0.4696], ["In", 0.0241, 0.5197, 0.4499], ["In", 0.2542, 0.7449, 0.4605], ["In", 0.5332, 0.0328, 0.4603], ["In", 0.7783, 0.2855, 0.4662], ["In", 0.5545, 0.5468, 0.4664], ["In", 0.8085, 0.7488, 0.4784], ["P", 0.1462, 0.3742, 0.4157], ["P", 0.3786, 0.1343, 0.42], ["P", 0.1358, 0.8829, 0.416], ["P", 0.3954, 0.6306, 0.4186], ["P", 0.6354, 0.3899, 0.4194], ["P", 0.8847, 0.141, 0.4175], ["P", 0.6434, 0.8708, 0.4243], ["P", 0.8844, 0.6443, 0.4125], ["In", 0.0085, 0.2561, 0.3698], ["In", 0.2587, 0.0081, 0.3699], ["In", 0.0106, 0.7631, 0.3677], ["In", 0.2656, 0.508, 0.3705], ["In", 0.5071, 0.2602, 0.372], ["In", 0.7544, 0.0049, 0.3742], ["In", 0.5139, 0.7629, 0.372], ["In", 0.7571, 0.5089, 0.3699], ["P", 0.125, 0.125, 0.3234], ["P", 0.375, 0.375, 0.3234], ["P", 0.125, 0.625, 0.3234], ["P", 0.375, 0.875, 0.3234], ["P", 0.625, 0.125, 0.3234], ["P", 0.875, 0.375, 0.3234], ["P", 0.625, 0.625, 0.3234], ["P", 0.875, 0.875, 0.3234], ["In", 0.0, 0.0, 0.2772], ["In", 0.25, 0.25, 0.2772], ["In", 0.0, 0.5, 0.2772], ["In", 0.25, 0.75, 0.2772], ["In", 0.5, 0.0, 0.2772], ["In", 0.75, 0.25, 0.2772], ["In", 0.5, 0.5, 0.2772], ["In", 0.75, 0.75, 0.2772], ["P", 0.125, 0.375, 0.231], ["P", 0.375, 0.125, 0.231], ["P", 0.125, 0.875, 0.231], ["P", 0.375, 0.625, 0.231], ["P", 0.625, 0.375, 0.231], ["P", 0.875, 0.125, 0.231], ["P", 0.625, 0.875, 0.231], ["P", 0.875, 0.625, 0.231], ["In", 0.0, 0.25, 0.1848], ["In", 0.25, 0.0, 0.1848], ["In", 0.0, 0.75, 0.1848], ["In", 0.25, 0.5, 0.1848], ["In", 0.5, 0.25, 0.1848], ["In", 0.75, 0.0, 0.1848], ["In", 0.5, 0.75, 0.1848], ["In", 0.75, 0.5, 0.1848], ["P", 0.125, 0.125, 0.1386], ["P", 0.375, 0.375, 0.1386], ["P", 0.125, 0.625, 0.1386], ["P", 0.375, 0.875, 0.1386], ["P", 0.625, 0.125, 0.1386], ["P", 0.875, 0.375, 0.1386], ["P", 0.625, 0.625, 0.1386], ["P", 0.875, 0.875, 0.1386], ["In", 0.0014, 0.0002, 0.0895], ["In", 0.2461, 0.2539, 0.0946], ["In", 0.0035, 0.5011, 0.0909], ["In", 0.2466, 0.7593, 0.0904], ["In", 0.4965, 0.0027, 0.0921], ["In", 0.7565, 0.2442, 0.0919], ["In", 0.5025, 0.5001, 0.0941], ["In", 0.7555, 0.7468, 0.0904], ["P", 0.1382, 0.3802, 0.045], ["P", 0.3705, 0.1355, 0.0491], ["P", 0.1351, 0.8938, 0.0394], ["P", 0.3819, 0.6315, 0.0493], ["P", 0.6412, 0.3829, 0.0497], ["P", 0.8763, 0.124, 0.0388], ["P", 0.6237, 0.8798, 0.0459], ["P", 0.8905, 0.6303, 0.0447], ["In", 0.0096, 0.2621, 0.9992], ["In", 0.2508, 0.0381, 0.992], ["In", 0.0159, 0.7596, 0.9944], ["In", 0.2666, 0.5103, 0.9994], ["In", 0.4889, 0.2799, 0.012], ["In", 0.7573, 0.9805, 0.9957], ["In", 0.5347, 0.7188, 0.004], ["In", 0.7641, 0.4983, 0.9982], ["O", 0.1118, 0.1554, 0.8633], ["Sc", 0.9678, 0.4758, 0.925], ["Al", 0.9602, 0.4138, 0.6613], ["O", 0.6851, 0.1127, 0.4739], ["Al", 0.4081, 0.7338, 0.5581], ["O", 0.4047, 0.8159, 0.8353], ["O", 0.1992, 0.7046, 0.8203], ["Al", 0.6449, 0.8325, 0.7622], ["Al", 0.1301, 0.7563, 0.7747], ["O", 0.3249, 0.6134, 0.5694], ["O", 0.7146, 0.9296, 0.6327], ["Al", 0.7114, 0.4111, 0.6961], ["Al", 0.4452, 0.5989, 0.684], ["Sc", 0.6586, 0.5769, 0.5604], ["O", 0.0532, 0.4339, 0.5435], ["O", 0.5501, 0.7242, 0.5714], ["O", 0.5986, 0.3391, 0.6757], ["O", 0.2982, 0.9865, 0.8581], ["O", 0.1138, 0.8991, 0.8521], ["Al", 0.5267, 0.3785, 0.6319], ["Al", 0.665, 0.9437, 0.8956], ["O", 0.9079, 0.3983, 0.975], ["Sc", 0.1718, 0.128, 0.649], ["O", 0.0889, 0.6036, 0.8882], ["O", 0.4989, 0.1528, 0.8807], ["O", 0.4225, 0.3158, 0.598], ["Al", 0.8941, 0.0942, 0.6972], ["Al", 0.1919, 0.6658, 0.9287], ["Al", 0.4848, 0.0843, 0.6634], ["O", 0.9575, 0.5394, 0.6361], ["Al", 0.8913, 0.4574, 0.8286], ["O", 0.9345, 0.8721, 0.5844], ["O", 0.324, 0.8772, 0.6791], ["O", 0.7428, 0.666, 0.609], ["O", 0.2102, 0.4581, 0.6084], ["Al", 0.5091, 0.4953, 0.9435], ["O", 0.2213, 0.446, 0.8472], ["Al", 0.1705, 0.0354, 0.8405], ["O", 0.8951, 0.423, 0.4811], ["Al", 0.2541, 0.8256, 0.8582], ["O", 0.9792, 0.5761, 0.8195], ["O", 0.1238, 0.6736, 0.7292], ["O", 0.6527, 0.0243, 0.9426], ["Sc", 0.3003, 0.2243, 0.7289], ["O", 0.2413, 0.8517, 0.7609], ["O", 0.2448, 0.4949, 0.6963], ["Al", 0.8504, 0.6324, 0.6453], ["O", 0.7529, 0.5605, 0.6852], ["O", 0.2948, 0.2795, 0.9058], ["Al", 0.2023, 0.6173, 0.6024], ["Al", 0.7359, 0.6639, 0.7232], ["O", 0.7537, 0.0973, 0.6765], ["O", 0.6969, 0.6683, 0.9856], ["O", 0.1548, 0.9666, 0.6232], ["O", 0.4579, 0.1384, 0.7174], ["Al", 0.5522, 0.089, 0.7573], ["O", 0.5142, 0.7226, 0.6628], ["O", 0.361, 0.3654, 0.767], ["Sc", 0.6319, 0.7849, 0.6216], ["Al", 0.2342, 0.3851, 0.7958], ["Al", 0.2972, 0.9302, 0.6289], ["O", 0.1331, 0.634, 0.4847], ["Al", 0.7658, 0.9923, 0.8039], ["O", 0.9907, 0.1185, 0.6555], ["Sc", 0.6787, 0.4474, 0.8815], ["O", 0.325, 0.2996, 0.5234], ["O", 0.4474, 0.5975, 0.7948], ["O", 0.8547, 0.8493, 0.97], ["O", 0.6635, 0.6735, 0.7724], ["Sc", 0.3778, 0.7391, 0.7786], ["O", 0.8438, 0.3453, 0.6832], ["O", 0.8709, 0.6963, 0.7428], ["O", 0.7592, 0.5325, 0.8234], ["O", 0.923, 0.7545, 0.6648], ["O", 0.5671, 0.1313, 0.6205], ["O", 0.6615, 0.469, 0.9438], ["O", 0.1297, 0.155, 0.9609], ["Sc", 0.044, 0.8186, 0.6225], ["O", 0.908, 0.0268, 0.8143], ["Al", 0.7101, 0.085, 0.6199], ["Al", 0.6013, 0.5818, 0.8113], ["Al", 0.1292, 0.5233, 0.7267], ["O", 0.5449, 0.9553, 0.6824], ["O", 0.7099, 0.269, 0.5296], ["Al", 0.6629, 0.1263, 0.5278], ["Al", 0.4625, 0.4727, 0.7637], ["O", 0.8074, 0.467, 0.5612], ["O", 0.1732, 0.2594, 0.7781], ["Al", 0.9815, 0.8993, 0.8264], ["O", 0.6954, 0.037, 0.8513], ["Al", 0.1112, 0.3621, 0.5843], ["O", 0.017, 0.4277, 0.7143], ["Al", 0.4452, 0.2717, 0.9089], ["Al", 0.1662, 0.9708, 0.7391], ["O", 0.5142, 0.0974, 0.5296], ["O", 0.6807, 0.2944, 0.8486], ["O", 0.6277, 0.1969, 0.784], ["Al", 0.2886, 0.416, 0.6546], ["Al", 0.0637, 0.7146, 0.5256], ["O", 0.9801, 0.0985, 0.5646], ["Al", 0.9488, 0.8152, 0.7162], ["O", 0.2974, 0.7476, 0.9018], ["Sc", 0.3764, 0.4388, 0.5554], ["Sc", 0.4953, 0.7361, 0.8926], ["O", 0.9343, 0.1868, 0.7391], ["O", 0.5274, 0.5247, 0.7194], ["O", 0.8719, 0.9486, 0.7125], ["O", 0.9347, 0.3428, 0.7965], ["Al", 0.1282, 0.114, 0.5476], ["O", 0.5074, 0.5064, 0.5274], ["O", 0.3384, 0.8496, 0.5854], ["O", 0.7463, 0.0424, 0.5626], ["Al", 0.7192, 0.9488, 0.6895], ["Al", 0.461, 0.8324, 0.6971], ["O", 0.0993, 0.3614, 0.9168], ["Al", 0.2343, 0.419, 0.9007], ["O", 0.3559, 0.0708, 0.6317], ["O", 0.7555, 0.3824, 0.7502], ["O", 0.9998, 0.8229, 0.7794], ["Al", 0.266, 0.8972, 0.538], ["O", 0.8836, 0.6445, 0.9274], ["Al", 0.6033, 0.159, 0.8401], ["Al", 0.1519, 0.2188, 0.9114], ["Al", 0.7741, 0.7382, 0.9462], ["Al", 0.9226, 0.4929, 0.5297], ["Sc", 0.8453, 0.6945, 0.8054], ["Al", 0.9412, 0.1879, 0.6098], ["O", 0.0931, 0.8738, 0.704], ["O", 0.5845, 0.6119, 0.865], ["O", 0.685, 0.8016, 0.9083], ["Al", 0.4374, 0.9645, 0.8445], ["Al", 0.986, 0.7203, 0.8972], ["O", 0.168, 0.2186, 0.5851], ["O", 0.2772, 0.5307, 0.9312], ["O", 0.4279, 0.4276, 0.9832], ["O", 0.4974, 0.4064, 0.8982], ["Al", 0.2224, 0.7617, 0.6959], ["O", 0.3563, 0.6941, 0.7149], ["O", 0.0076, 0.3208, 0.6213], ["O", 0.6942, 0.8038, 0.7091], ["O", 0.1615, 0.5058, 0.7798], ["O", 0.3626, 0.8051, 0.5101], ["O", 0.6829, 0.6363, 0.4996], ["O", 0.422, 0.4884, 0.6456], ["O", 0.4975, 0.8371, 0.7526], ["O", 0.2086, 0.088, 0.7098], ["O", 0.0924, 0.6894, 0.5781], ["Sc", 0.0228, 0.1847, 0.7948], ["O", 0.4948, 0.2034, 0.9546], ["Al", 0.902, 0.3387, 0.7386], ["O", 0.4878, 0.6463, 0.9455], ["O", 0.6277, 0.4252, 0.5963], ["O", 0.8897, 0.9168, 0.5], ["Al", 0.6771, 0.3343, 0.7935], ["O", 0.7961, 0.2221, 0.606], ["O", 0.3802, 0.9977, 0.954], ["Al", 0.5004, 0.0605, 0.9329], ["O", 0.1958, 0.7085, 0.6458], ["O", 0.1371, 0.8478, 0.5182], ["O", 0.2658, 0.2749, 0.6711], ["O", 0.0802, 0.7846, 0.932], ["Al", 0.8821, 0.9754, 0.5525], ["O", 0.9289, 0.6466, 0.5171], ["O", 0.9168, 0.7897, 0.8562], ["O", 0.494, 0.0519, 0.8068], ["O", 0.126, 0.0394, 0.7873], ["Sc", 0.3978, 0.1616, 0.5692], ["Al", 0.1294, 0.5685, 0.8322], ["O", 0.1378, 0.6248, 0.9799], ["O", 0.866, 0.4248, 0.8817], ["O", 0.1104, 0.1361, 0.4932], ["O", 0.6726, 0.9931, 0.7555], ["O", 0.5732, 0.4361, 0.7978], ["O", 0.7459, 0.8453, 0.8042], ["Al", 0.7398, 0.3411, 0.5765], ["O", 0.2646, 0.0442, 0.5456], ["O", 0.5154, 0.9322, 0.8903]]}, "structure_after_r2scan": {"lattice_angstrom": [[11.81, 0.0, 0.0], [0.0, 11.81, 0.0], [0.0, 0.0, 31.953]], "sites_fractional": [["In", 0.9941, 0.9866, 0.4624], ["In", 0.2158, 0.2355, 0.467], ["In", 0.0031, 0.5079, 0.4507], ["In", 0.2366, 0.7268, 0.4573], ["In", 0.5139, 0.0187, 0.4587], ["In", 0.7612, 0.2676, 0.4648], ["In", 0.5338, 0.5287, 0.4649], ["In", 0.7819, 0.7331, 0.476], ["P", 0.1284, 0.3699, 0.4139], ["P", 0.3653, 0.1309, 0.4201], ["P", 0.1284, 0.8749, 0.4154], ["P", 0.3836, 0.6197, 0.4168], ["P", 0.6253, 0.3793, 0.4181], ["P", 0.8778, 0.1278, 0.4183], ["P", 0.63, 0.861, 0.4238], ["P", 0.8726, 0.6377, 0.4115], ["In", 0.9977, 0.2464, 0.3695], ["In", 0.2524, 0.0026, 0.3699], ["In", 0.0032, 0.7554, 0.3676], ["In", 0.2545, 0.4988, 0.3697], ["In", 0.4989, 0.2524, 0.3717], ["In", 0.7467, 0.9975, 0.3746], ["In", 0.5051, 0.754, 0.3713], ["In", 0.7492, 0.5008, 0.3699], ["P", 0.125, 0.125, 0.3234], ["P", 0.375, 0.375, 0.3234], ["P", 0.125, 0.625, 0.3234], ["P", 0.375, 0.875, 0.3234], ["P", 0.625, 0.125, 0.3234], ["P", 0.875, 0.375, 0.3234], ["P", 0.625, 0.625, 0.3234], ["P", 0.875, 0.875, 0.3234], ["In", 0.0, 0.0, 0.2772], ["In", 0.25, 0.25, 0.2772], ["In", 0.0, 0.5, 0.2772], ["In", 0.25, 0.75, 0.2772], ["In", 0.5, 0.0, 0.2772], ["In", 0.75, 0.25, 0.2772], ["In", 0.5, 0.5, 0.2772], ["In", 0.75, 0.75, 0.2772], ["P", 0.125, 0.375, 0.231], ["P", 0.375, 0.125, 0.231], ["P", 0.125, 0.875, 0.231], ["P", 0.375, 0.625, 0.231], ["P", 0.625, 0.375, 0.231], ["P", 0.875, 0.125, 0.231], ["P", 0.625, 0.875, 0.231], ["P", 0.875, 0.625, 0.231], ["In", 0.0, 0.25, 0.1848], ["In", 0.25, 0.0, 0.1848], ["In", 0.0, 0.75, 0.1848], ["In", 0.25, 0.5, 0.1848], ["In", 0.5, 0.25, 0.1848], ["In", 0.75, 0.0, 0.1848], ["In", 0.5, 0.75, 0.1848], ["In", 0.75, 0.5, 0.1848], ["P", 0.125, 0.125, 0.1386], ["P", 0.375, 0.375, 0.1386], ["P", 0.125, 0.625, 0.1386], ["P", 0.375, 0.875, 0.1386], ["P", 0.625, 0.125, 0.1386], ["P", 0.875, 0.375, 0.1386], ["P", 0.625, 0.625, 0.1386], ["P", 0.875, 0.875, 0.1386], ["In", 0.9991, 0.9994, 0.0894], ["In", 0.2452, 0.2531, 0.0946], ["In", 0.0012, 0.5008, 0.0906], ["In", 0.2454, 0.7577, 0.0907], ["In", 0.4972, 0.0007, 0.0923], ["In", 0.7567, 0.2418, 0.0919], ["In", 0.502, 0.4994, 0.0942], ["In", 0.7538, 0.7453, 0.0896], ["P", 0.1272, 0.3701, 0.0444], ["P", 0.3625, 0.1252, 0.0495], ["P", 0.126, 0.8842, 0.0395], ["P", 0.3724, 0.6222, 0.0498], ["P", 0.6335, 0.3746, 0.0498], ["P", 0.8657, 0.1127, 0.0376], ["P", 0.6129, 0.8695, 0.0448], ["P", 0.8811, 0.6213, 0.0432], ["In", 0.9995, 0.2485, 0.9987], ["In", 0.2401, 0.0248, 0.9935], ["In", 0.0058, 0.749, 0.9942], ["In", 0.2555, 0.4989, 0.0004], ["In", 0.4798, 0.2702, 0.0133], ["In", 0.7456, 0.9644, 0.9937], ["In", 0.5182, 0.7081, 0.0025], ["In", 0.7502, 0.4863, 0.9971], ["O", 0.0853, 0.1246, 0.8632], ["Sc", 0.9388, 0.4464, 0.922], ["Al", 0.9236, 0.3847, 0.6594], ["O", 0.6675, 0.0973, 0.4712], ["Al", 0.3731, 0.7087, 0.5577], ["O", 0.3667, 0.7853, 0.8318], ["O", 0.1627, 0.6716, 0.8191], ["Al", 0.6097, 0.8006, 0.761], ["Al", 0.0929, 0.7224, 0.7737], ["O", 0.2924, 0.5875, 0.5692], ["O", 0.6826, 0.8984, 0.6305], ["Al", 0.6739, 0.3782, 0.6942], ["Al", 0.408, 0.5632, 0.6826], ["Sc", 0.6263, 0.5549, 0.5581], ["O", 0.0191, 0.4173, 0.5436], ["O", 0.5153, 0.6997, 0.5702], ["O", 0.5637, 0.3029, 0.673], ["O", 0.2659, 0.954, 0.8579], ["O", 0.0814, 0.8683, 0.8491], ["Al", 0.4933, 0.3472, 0.6294], ["Al", 0.6364, 0.9135, 0.8942], ["O", 0.8902, 0.3805, 0.9749], ["Sc", 0.1364, 0.1, 0.6469], ["O", 0.0599, 0.5711, 0.8881], ["O", 0.4745, 0.1263, 0.8829], ["O", 0.3981, 0.2787, 0.5936], ["Al", 0.8581, 0.0629, 0.6945], ["Al", 0.1674, 0.6399, 0.9285], ["Al", 0.4532, 0.0485, 0.6647], ["O", 0.919, 0.5102, 0.6344], ["Al", 0.8577, 0.4237, 0.8266], ["O", 0.9037, 0.8483, 0.5843], ["O", 0.2884, 0.8442, 0.6795], ["O", 0.706, 0.6397, 0.6084], ["O", 0.1737, 0.4328, 0.6089], ["Al", 0.4921, 0.477, 0.9435], ["O", 0.1878, 0.4134, 0.8466], ["Al", 0.1396, 0.005, 0.8392], ["O", 0.87, 0.4113, 0.4791], ["Al", 0.2199, 0.7946, 0.856], ["O", 0.9457, 0.5427, 0.8193], ["O", 0.0876, 0.6395, 0.7284], ["O", 0.6287, 0.9993, 0.9403], ["Sc", 0.2633, 0.1914, 0.7279], ["O", 0.2037, 0.8164, 0.7584], ["O", 0.2117, 0.4603, 0.6971], ["Al", 0.8127, 0.6029, 0.6442], ["O", 0.715, 0.5287, 0.6839], ["O", 0.2711, 0.2544, 0.9053], ["Al", 0.1675, 0.5899, 0.6008], ["Al", 0.7007, 0.6311, 0.7224], ["O", 0.7171, 0.0652, 0.6744], ["O", 0.6781, 0.6523, 0.9857], ["O", 0.1221, 0.9386, 0.6228], ["O", 0.4249, 0.1028, 0.7174], ["Al", 0.5173, 0.0584, 0.7585], ["O", 0.4776, 0.6862, 0.6618], ["O", 0.3248, 0.329, 0.7671], ["Sc", 0.5941, 0.7564, 0.6212], ["Al", 0.1979, 0.3504, 0.7954], ["Al", 0.2625, 0.8996, 0.63], ["O", 0.1085, 0.6291, 0.4834], ["Al", 0.7314, 0.9605, 0.8025], ["O", 0.9542, 0.0901, 0.6528], ["Sc", 0.6513, 0.4204, 0.8807], ["O", 0.2695, 0.3184, 0.5187], ["O", 0.4091, 0.5628, 0.7934], ["O", 0.8411, 0.8308, 0.9691], ["O", 0.626, 0.641, 0.771], ["Sc", 0.341, 0.705, 0.7767], ["O", 0.8076, 0.3149, 0.6812], ["O", 0.8354, 0.6624, 0.7423], ["O", 0.7253, 0.4988, 0.8214], ["O", 0.886, 0.7232, 0.6642], ["O", 0.5315, 0.0903, 0.6189], ["O", 0.6432, 0.4515, 0.9425], ["O", 0.1141, 0.1332, 0.9616], ["Sc", 0.0099, 0.7911, 0.6229], ["O", 0.8748, 0.9943, 0.812], ["Al", 0.6794, 0.0525, 0.6175], ["Al", 0.5631, 0.5494, 0.8096], ["Al", 0.0935, 0.4895, 0.7262], ["O", 0.5115, 0.9166, 0.6799], ["O", 0.6891, 0.2486, 0.528], ["Al", 0.6458, 0.1056, 0.5252], ["Al", 0.4245, 0.4377, 0.7627], ["O", 0.7743, 0.4475, 0.559], ["O", 0.1355, 0.227, 0.7759], ["Al", 0.948, 0.8671, 0.8244], ["O", 0.6645, 0.0078, 0.8497], ["Al", 0.0789, 0.3387, 0.5823], ["O", 0.9806, 0.396, 0.7125], ["Al", 0.4216, 0.2506, 0.9094], ["Al", 0.1304, 0.9375, 0.7369], ["O", 0.4979, 0.0732, 0.5281], ["O", 0.6487, 0.2661, 0.8476], ["O", 0.5954, 0.1656, 0.7838], ["Al", 0.251, 0.3855, 0.654], ["Al", 0.0345, 0.7039, 0.5245], ["O", 0.9549, 0.0749, 0.5622], ["Al", 0.9121, 0.7831, 0.7154], ["O", 0.2699, 0.7166, 0.8988], ["Sc", 0.3506, 0.4178, 0.5544], ["Sc", 0.4574, 0.7068, 0.8901], ["O", 0.8984, 0.1546, 0.7364], ["O", 0.4882, 0.4864, 0.7177], ["O", 0.8362, 0.9175, 0.7104], ["O", 0.8975, 0.3087, 0.7942], ["Al", 0.107, 0.0942, 0.5465], ["O", 0.482, 0.4862, 0.5251], ["O", 0.3057, 0.824, 0.5859], ["O", 0.7225, 0.017, 0.5609], ["Al", 0.6854, 0.9153, 0.6873], ["Al", 0.4254, 0.796, 0.6961], ["O", 0.071, 0.3297, 0.9159], ["Al", 0.2045, 0.391, 0.9005], ["O", 0.3252, 0.0378, 0.6336], ["O", 0.7185, 0.3493, 0.7482], ["O", 0.9645, 0.793, 0.7768], ["Al", 0.234, 0.8774, 0.539], ["O", 0.8592, 0.6162, 0.9276], ["Al", 0.5731, 0.1298, 0.8404], ["Al", 0.1293, 0.1888, 0.9106], ["Al", 0.7576, 0.7193, 0.9465], ["Al", 0.8914, 0.4784, 0.5287], ["Sc", 0.8099, 0.661, 0.8051], ["Al", 0.9081, 0.162, 0.607], ["O", 0.0564, 0.8409, 0.7018], ["O", 0.5518, 0.5857, 0.8625], ["O", 0.6746, 0.7783, 0.9073], ["Al", 0.4049, 0.9304, 0.8439], ["Al", 0.9588, 0.6896, 0.896], ["O", 0.1358, 0.1962, 0.5853], ["O", 0.2454, 0.5021, 0.9312], ["O", 0.4134, 0.4142, 0.9842], ["O", 0.4746, 0.3847, 0.899], ["Al", 0.1863, 0.7283, 0.6955], ["O", 0.3204, 0.6593, 0.7136], ["O", 0.9728, 0.2947, 0.6189], ["O", 0.6606, 0.7716, 0.708], ["O", 0.1248, 0.4709, 0.7792], ["O", 0.3268, 0.7828, 0.5108], ["O", 0.6582, 0.6207, 0.4987], ["O", 0.3855, 0.4533, 0.6433], ["O", 0.4623, 0.803, 0.7511], ["O", 0.1716, 0.0562, 0.7081], ["O", 0.0636, 0.6702, 0.5763], ["Sc", 0.9862, 0.1501, 0.7917], ["O", 0.478, 0.1908, 0.9557], ["Al", 0.8649, 0.3064, 0.7362], ["O", 0.4648, 0.6267, 0.9448], ["O", 0.5954, 0.4, 0.5952], ["O", 0.8673, 0.8967, 0.4981], ["Al", 0.6429, 0.3039, 0.7926], ["O", 0.7619, 0.196, 0.6045], ["O", 0.3666, 0.9791, 0.9544], ["Al", 0.4842, 0.0489, 0.9359], ["O", 0.1599, 0.6767, 0.6453], ["O", 0.0996, 0.843, 0.5199], ["O", 0.2328, 0.2434, 0.6697], ["O", 0.0548, 0.7561, 0.929], ["Al", 0.8592, 0.9513, 0.5508], ["O", 0.9026, 0.6305, 0.5155], ["O", 0.8889, 0.755, 0.8542], ["O", 0.4578, 0.0244, 0.8076], ["O", 0.0944, 0.008, 0.7856], ["Sc", 0.3922, 0.1152, 0.5756], ["Al", 0.0959, 0.5349, 0.8316], ["O", 0.1385, 0.6253, 0.983], ["O", 0.8344, 0.3928, 0.8798], ["O", 0.0941, 0.1181, 0.4924], ["O", 0.6356, 0.9608, 0.755], ["O", 0.5372, 0.4037, 0.7962], ["O", 0.7134, 0.8131, 0.8024], ["Al", 0.7105, 0.3201, 0.5753], ["O", 0.244, 0.0239, 0.5475], ["O", 0.4907, 0.8885, 0.8858]]}, "definitions": "The barrier for holes is the channel's valence edge less the insulator's, and that for electrons is the insulator's conduction edge less the channel's. By our own rule, the glass's valence edge passes over one filled level for every 20 anions, which in oxides usually puts it 0.2 to 0.7 eV under the highest, and with nitrogen can put it further. Its conduction edge passes over up to as many empty levels that are spread over fewer than ten atoms.", "run_times": ["r²SCAN and HSE06 on the channel's crystal in our DFT code (8 atoms): 28 s on 16 vCPUs (AMD EPYC).", "melt, quench and vibrations of the glass with PET-MAD, 6 runs (125 atoms): 2,991 to 3,122 s each on 4 vCPUs (AMD EPYC).", "r²SCAN relaxation of the glass in our DFT code, 6 runs (125 atoms): 108 to 453 s each on 16 vCPUs (AMD EPYC, Intel Xeon).", "levels of the glass in our DFT code, once with HSE06 and twice with dielectric-dependent PBE0, 6 runs (125 atoms): 178 to 411 s each on 16 vCPUs (AMD EPYC, Intel Xeon).", "melt and quench of the insulator on the channel with PET-MAD, 10 runs (265 atoms): 677 to 1,438 s each on 16 vCPUs (AMD EPYC, Intel Xeon).", "r²SCAN relaxation of the stack in our DFT code, 10 runs (265 atoms): 158 to 316 s each on 16 vCPUs (AMD EPYC)."]}